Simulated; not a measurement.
{"formula": "GdVB4", "space_group": "Pbam", "property": "magnetic ground state among collinear orders", "method": {"name": "r²SCAN", "program": "dft", "known_error": "On compounds whose moments are Gd's in our tests, it told rightly whether a magnet has a net moment or is an antiferromagnet in 74 of 88, and gave a net moment to 14 of the 68 antiferromagnets. Its competing phases and elements may have used one too. Put on one zero, their energies agreed within 0.13 meV per atom in nine of ten, but about one magnetic run in fifty ended in another state."}, "notes": ["The moments are spins alone, and a site's is that within a sphere whose radius is about 0.4 of its atom's shortest bond.", "r²SCAN can choose the wrong magnetic order in a metal."], "caution": "Some of these results are doubtful; see the notes after them.", "structure": {"cell": {"a": 6.027, "b": 11.67, "c": 3.466}, "sites": [["Gd", "4g", 0.1235, 0.1515, 0], ["V", "4g", 0.1259, 0.4177, 0], ["B", "4h", 0.0236, 0.6911, 0.5], ["B", "4h", 0.114, 0.5469, 0.5], ["B", "4h", 0.1374, 0.9673, 0.5], ["B", "4h", 0.2162, 0.8149, 0.5]], "relaxed_in": "r²SCAN", "starting_structure": "a calculated one from the Materials Project"}, "values": {"magnetic_order": "ferromagnetic", "kind_of_order_is_decided_in_this_method": false, "net_moment_μB_per_formula_unit": 6.91, "magnetisation_T": 1.32, "site_moments_μB": {"Gd": 6.96, "V": -0.1}, "spin_polarisation_at_fermi_level_percent": -26, "list_of_orders": [{"order": "parallel spins", "energy_meV_per_magnetic_atom": 0}, {"order": "spins opposed in half of the Gd–Gd pairs at 3.79 Å and none at 3.84 Å", "energy_meV_per_magnetic_atom": 2.0}, {"order": "spins opposed in all of the V–V pairs at 2.45 Å, none of the Gd–Gd pairs at 3.79 Å and all at 3.84 Å", "energy_meV_per_magnetic_atom": 2.5}]}, "ground_state": {"method": "r²SCAN", "program": "dft", "energy_above_hull_meV_per_atom": 7}, "notes_on_the_results": {"notes": ["By their coarse meshes of k-points, the list's energies can be several meV off.", "The polarisation is averaged over about 0.1 eV, and is negative since it favours the minority spin.", "The magnetic order is undecided, since the lowest states are too close to rank with confidence. One of them has opposed spins and no net moment, and the values are for another.", "This is the lowest state found from 13 collinear starts. The list's distances and energies, per Gd, are from rougher runs with fewer k-points, on the structure relaxed from parallel spins. With the two compared states relaxed and with the full k-points, the best other state (spins opposed in all of the V–V pairs at 2.45 Å, half of Gd–Gd at 3.79 Å and none at 3.84 Å) lies 2.0 meV per Gd higher. The list leaves out further states, from +2.9 up."]}}